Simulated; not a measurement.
{"material": "Fd-3m YIr₂(111) on R-3m PdCoO₂(0001)", "family": "joints between two conductors", "design": {"substrate": "PdCoO2", "film": "YIr2", "fit": 1}, "method": "One abrupt interface between two stoichiometric slabs in vacuum, at 0 K, with the film strained to the substrate. Indices are on the axes of each space group's standard setting. Each crystal was relaxed beforehand in r²SCAN+rVV10 in VASP. The learned potential PET-MAD ranked its faces and endings, and with D3 chose the arrangement, and but for magnetic metals and some other magnets set the film's thinning and inner displacements and each slab's far face, which DFT holds as they are. r²SCAN+rVV10 in our DFT code (PAW, 480 eV, dipole correction) relaxed up to 6 Å on each side of the interface, and the same atoms of each slab alone, for up to three pairs of endings. The values are those of the pair with the highest work of separation less the cost of its two cuts, which is the potential's less what the bare slabs gain in DFT.", "check_against_measurements": {"summary": "The works were compared with published values for 30 pairs. The 6 pairs of solid elements, whose values rest on estimated surface energies, were 0.27 J/m² off (root mean square), but the 24 of a metal on a carbide, nitride or boride, mostly measured as liquid drops and then raised by 28% (the median by which the solid metals' calculated surface energies exceed their liquids' measured surface tensions), were 1.3 J/m² too high on average, and their differences hardly beat predicting none (1.15 against 1.26 J/m²). The work functions of 41 faces, nearly all of elements, were 0.31 eV off, and 0.11 eV too low on average. Works between other compounds, and the distance, are unchecked. About a fifth of the library was added after this comparison: most of its magnets, ordered alloys and semimetals, every crystal of over 24 atoms, and those with Pr, Nd or a noble gas.", "properties": {"work of separation": {"bar": "missed, with an error in a change of 1.18 J/m², against a bar of 0.45 and 1.44 for predicting no change", "least_change_taken_as_resolved": "1.45 J/m²"}, "contact potential": {"bar": "missed, with an error in a change of 0.41 eV, against a bar of 0.30 and 0.82 for predicting no change", "least_change_taken_as_resolved": "0.45 eV"}}}, "warnings": ["Nothing tests how far the two crystals would react in time, or whether this interface could be grown. Other faces, endings or oxygen contents can give very different values."], "substrate": {"formula": "PdCoO2", "space_group": "R-3m", "lattice_lengths_A": [2.817, 2.817, 17.74], "face": "(0001)", "cells_in_the_ending": 1, "outer_planes_before_relaxing": "O, Co at 1.0 Å, O at 1.9 Å", "on_the_relaxed_bare_face": "each element's outermost atom lies at a depth of 0.0 Å for O, 0.9 Å for Co and 3.8 Å for Pd", "bare_work_function_eV": 7.89}, "film": {"formula": "YIr2", "space_group": "Fd-3m", "lattice_lengths_A": [7.514, 7.514, 7.514], "face": "(111)", "cells_in_the_ending": 1, "outer_planes_before_relaxing": "Ir, Y at 0.5 Å, Ir₃ at 2.2 Å", "on_the_relaxed_bare_face": "each element's outermost atom lies at a depth of 0.0 Å for Ir and 0.4 Å for Y", "note": "The lattice lengths are the unstrained crystal's, and the bare levels the strained film's.", "bare_work_function_eV": 3.67}, "fit": "4 cells of YIr₂(111) on 13 of PdCoO₂(0001), with [1-10] along [52-70], in 89.3 Å² and 176 atoms; the film is strained by −4.4% and −4.4% in the plane and +4.1% along its normal", "values": {"work_of_separation_J_per_m2": 4.62, "shortest_distance_across_A": 1.96, "contact_potential_eV": -4.22}, "standard_errors": {"work_of_separation_J_per_m2": 0.18, "contact_potential_eV": 1.69, "shortest_distance_across_A": 0.28}, "definitions": {"work_of_separation_J_per_m2": "The energy to part the interface into two relaxed slabs, with the film still strained.", "shortest_distance_across_A": "The shortest distance between an atom of the substrate and one of the film.", "contact_potential_eV": "The film's work function less the substrate's, on the bare faces that join.", "standard_errors": "Rough allowances for tied endings, a field in a slab, charge in r²SCAN's bands or a semimetal's gap on the k-mesh. They aren't statistical, and leave out the method's own error."}, "search": ["the learned potential PET-MAD, with D3's dispersion, relaxed 96 placings of 6 pairs of endings, and has a work of separation of 4.13 J/m² for this one", "PdCoO₂ ends, before relaxing and in one cell of its face, in O, Co at 1.0 Å, O at 1.9 Å", "YIr₂ ends, before relaxing and in one cell of its face, in Ir, Y at 0.5 Å, Ir₃ at 2.2 Å"], "other_endings": ["in the same DFT with PdCoO₂ ending in Pd, O at 2.0 Å, Co at 3.0 Å and YIr₂ ending in Y, Ir at 0.5 Å, Y at 1.1 Å, Ir₃ at 2.7 Å, which ranks 0.34 J/m² behind: contact potential −0.97 eV and work of separation 4.55 J/m², with a bare work function of 4.52 eV for PdCoO₂, a bare work function of 3.54 eV for YIr₂ and Y–Pd nearest across (its joined cell's furthest atom, of Pd, moved 0.75 Å)", "in the same DFT with PdCoO₂ ending in Pd, O at 2.0 Å, Co at 3.0 Å, which ranks 0.37 J/m² behind: contact potential −0.84 eV and work of separation 4.27 J/m², with a bare work function of 4.52 eV for PdCoO₂ and Ir–Pd nearest across (its joined cell's furthest atom, of Y, moved 0.46 Å)", "another pair of endings ties with the first, in this ranking or in the potential's alone, so its values could have come first"], "bonding": "shortest distance across 1.96 Å (Ir–O, the film's atom first); contacts within 1.17 times their covalent radii and 0.7 Å of both atoms' shortest: Ir–O 7.8 per nm² at 1.96–2.26 Å, Y–O 13.4 per nm² at 2.19–2.65 Å, Ir–Co 3.4 per nm² at 2.91 Å", "structure": {"cell_A": [[-2.817, 9.758, 0.0], [-7.043, -7.319, 0.0], [0.0, 0.0, 38.4]], "symbols": "Pd O Co O Pd O Co O Pd O Co O Pd O Co O Pd O Co O Pd O Co O Pd O Co O Pd O Co O Pd O Co O Pd O Co O Pd O Co O Pd O Co O Pd O Co O Pd O Co O Pd O Co O Pd O Co O Pd O Co O Pd O Co O Pd O Co O Pd O Co O Pd O Co O Pd O Co O Pd O Co O Pd O Co O Pd O Co O Pd O Co O Y Ir Ir Ir Y Ir Y Ir Ir Ir Y Ir Y Ir Ir Ir Y Ir Y Ir Ir Ir Y Ir Y Ir Ir Ir Y Ir Y Ir Ir Ir Y Ir Y Ir Ir Ir Y Ir Y Ir Ir Ir Y Ir Y Ir Ir Ir Y Ir Y Ir Ir Ir Y Ir Y Ir Ir Ir Y Ir Y Ir Ir Ir Y Ir", "substrate_atoms": 104, "positions_from_the_learned_potential_A": [[-7.03, -2.43, 7.07], [-7.04, -2.44, 9.14], [-4.23, -4.06, 10.07], [-5.64, -3.25, 11.03], [-5.63, -3.25, 13.02], [-5.62, -3.24, 15.02], [-5.64, -4.88, 15.95], [-4.25, -4.04, 17.05], [-8.44, 0.01, 7.07], [-8.45, 0.0, 9.14], [-5.64, -1.62, 10.07], [-7.04, -0.81, 11.03], [-7.05, -0.82, 13.0], [-7.06, -0.82, 14.98], [-7.05, -2.43, 15.92], [-5.71, -1.61, 16.95], [-7.03, -7.3, 7.07], [-0.0, 0.0, 9.14], [-7.05, 0.82, 10.07], [-8.45, 1.63, 11.03], [-8.45, 1.63, 13.0], [-8.45, 1.63, 14.98], [-8.47, 0.01, 15.93], [-7.05, 0.81, 16.9], [-5.62, 0.01, 7.07], [-5.64, 0.0, 9.14], [-2.82, -1.62, 10.07], [-4.23, -0.81, 11.03], [-4.22, -0.82, 13.02], [-4.22, -0.83, 15.01], [-4.26, -2.43, 16.0], [-2.79, -1.63, 17.05], [-7.03, 2.45, 7.07], [-7.04, 2.44, 9.14], [-4.23, 0.82, 10.07], [-5.64, 1.63, 11.03], [-5.63, 1.62, 13.0], [-5.63, 1.61, 14.98], [-5.65, -0.02, 15.93], [-4.24, 0.8, 16.9], [-5.62, -4.87, 7.07], [-5.64, -4.88, 9.14], [-5.64, 3.26, 10.07], [-7.04, 4.07, 11.03], [-7.04, 4.07, 13.02], [-7.04, 4.07, 15.01], [-7.03, 2.44, 15.93], [-5.62, 3.18, 16.95], [-4.22, 2.45, 7.07], [-4.23, 2.44, 9.14], [-1.41, 0.82, 10.07], [-2.82, 1.63, 11.03], [-2.8, 1.62, 13.03], [-2.78, 1.62, 15.04], [-2.82, -0.01, 15.95], [-1.38, 0.73, 17.04], [-5.62, 4.89, 7.07], [-5.64, 4.88, 9.14], [-2.82, 3.26, 10.07], [-4.23, 4.07, 11.03], [-4.24, 4.07, 13.02], [-4.25, 4.07, 15.02], [-4.24, 2.43, 15.92], [-2.91, 3.26, 17.04], [-4.22, -2.43, 7.07], [-4.23, -2.44, 9.14], [-4.23, 5.69, 10.07], [-5.64, 6.51, 11.03], [-5.64, 6.5, 13.04], [-5.64, 6.5, 15.06], [-5.65, 4.85, 16.0], [-4.25, 5.66, 17.05], [-1.4, 2.45, 7.07], [-1.41, 2.44, 9.14], [-8.45, 3.26, 10.07], [-7.04, -5.69, 11.03], [-7.05, -5.68, 13.03], [-7.07, -5.66, 15.03], [-2.82, 9.75, 15.92], [-8.44, 3.25, 16.9], [-2.81, 4.89, 7.07], [-2.82, 4.88, 9.14], [-7.05, -4.06, 10.07], [-1.41, 4.07, 11.03], [-1.42, 4.05, 13.03], [-1.44, 4.03, 15.04], [-1.42, 2.44, 16.06], [-7.0, -4.0, 17.04], [-4.22, 7.33, 7.07], [-4.23, 7.32, 9.14], [-8.45, -1.62, 10.07], [-2.82, 6.51, 11.03], [-2.83, 6.5, 13.02], [-2.84, 6.5, 15.01], [-2.83, 4.87, 15.95], [-8.46, -1.61, 16.9], [-2.81, 0.01, 7.07], [-2.82, 0.0, 9.14], [-2.82, 8.13, 10.07], [-1.41, -0.81, 11.03], [-1.41, -0.83, 13.02], [-1.41, -0.84, 15.02], [-4.21, 7.33, 16.0], [-2.77, 8.18, 16.95], [-2.81, 7.31, 31.33], [-6.68, -3.08, 29.82], [-2.13, 4.87, 29.84], [-7.38, -0.6, 29.84], [-2.82, 7.31, 28.1], [-7.75, -2.03, 27.61], [-3.53, 4.47, 26.99], [-8.81, -1.02, 25.34], [-4.23, 6.91, 25.34], [-8.1, -3.46, 25.34], [-3.52, 4.48, 23.62], [-2.84, 7.35, 23.12], [-7.76, -2.05, 22.39], [-3.93, 8.34, 20.82], [-8.49, 0.45, 20.88], [-3.16, 5.96, 20.81], [-7.46, -2.1, 18.78], [-3.42, 4.57, 18.76], [-1.4, 2.43, 31.33], [-8.08, 1.8, 29.82], [-0.72, -0.01, 29.84], [-5.97, -5.48, 29.84], [-1.41, 2.44, 28.1], [-9.16, 2.85, 27.61], [-2.12, -0.41, 26.99], [-7.4, -5.9, 25.34], [-2.83, 2.03, 25.34], [-9.51, 1.42, 25.34], [-2.13, -0.41, 23.62], [-1.41, 2.44, 23.13], [-9.17, 2.85, 22.39], [-2.4, 3.48, 20.79], [-7.05, -4.56, 20.81], [-1.83, 1.05, 20.81], [-9.37, 2.6, 18.78], [-2.27, -0.37, 18.76], [-6.33, 3.65, 31.33], [-3.15, 0.58, 29.82], [-5.65, 1.21, 29.84], [-3.86, 3.06, 29.84], [-6.34, 3.65, 28.1], [-4.23, 1.63, 27.61], [-7.05, 0.81, 26.99], [-5.29, 2.64, 25.34], [-7.75, 3.25, 25.34], [-4.58, 0.2, 25.34], [-7.05, 0.81, 23.64], [-6.31, 3.66, 23.12], [-4.22, 1.62, 22.4], [-7.34, 4.62, 20.78], [-4.9, 4.1, 20.84], [-6.64, 2.24, 20.88], [-4.34, 1.92, 18.78], [-7.05, 0.81, 18.85], [-4.93, -1.23, 31.33], [-4.56, 5.46, 29.82], [-4.24, -3.67, 29.84], [-2.45, -1.82, 29.84], [-4.93, -1.22, 28.1], [-5.64, 6.51, 27.61], [-5.64, -4.07, 26.99], [-3.88, -2.24, 25.34], [-6.35, -1.63, 25.34], [-5.99, 5.08, 25.34], [-5.63, -4.08, 23.62], [-4.95, -1.25, 23.12], [-5.64, 6.5, 22.39], [-6.02, -0.27, 20.87], [-3.6, -0.83, 20.81], [-5.28, -2.7, 20.84], [-5.64, 6.5, 18.76], [-5.61, -4.22, 18.76]], "relaxed_positions_A": [[-7.03, -2.43, 7.07], [-7.04, -2.44, 9.14], [-4.23, -4.06, 10.07], [-5.64, -3.25, 11.03], [-5.63, -3.25, 13.02], [-5.63, -3.24, 15.02], [-5.64, -4.86, 15.96], [-4.25, -4.04, 17.05], [-8.44, 0.01, 7.07], [-8.45, 0.0, 9.14], [-5.64, -1.62, 10.07], [-7.04, -0.81, 11.03], [-7.05, -0.81, 13.01], [-7.06, -0.81, 14.99], [-7.06, -2.43, 15.93], [-5.71, -1.62, 16.98], [-7.03, -7.3, 7.07], [-0.0, 0.0, 9.14], [-7.05, 0.82, 10.07], [-8.45, 1.63, 11.03], [-8.45, 1.63, 13.01], [-8.45, 1.64, 14.99], [-8.47, 0.01, 15.95], [-7.05, 0.82, 16.9], [-5.62, 0.01, 7.07], [-5.64, 0.0, 9.14], [-2.82, -1.62, 10.07], [-4.23, -0.81, 11.03], [-4.23, -0.82, 13.02], [-4.23, -0.82, 15.02], [-4.26, -2.42, 16.01], [-2.8, -1.63, 17.05], [-7.03, 2.45, 7.07], [-7.04, 2.44, 9.14], [-4.23, 0.82, 10.07], [-5.64, 1.63, 11.03], [-5.64, 1.62, 13.01], [-5.64, 1.62, 14.99], [-5.65, -0.02, 15.95], [-4.23, 0.8, 16.93], [-5.62, -4.87, 7.07], [-5.64, -4.88, 9.14], [-5.64, 3.26, 10.07], [-7.04, 4.07, 11.03], [-7.04, 4.07, 13.02], [-7.04, 4.08, 15.02], [-7.03, 2.45, 15.95], [-5.61, 3.19, 16.97], [-4.22, 2.45, 7.07], [-4.23, 2.44, 9.14], [-1.41, 0.82, 10.07], [-2.82, 1.63, 11.03], [-2.8, 1.62, 13.03], [-2.78, 1.62, 15.03], [-2.81, -0.01, 15.96], [-1.38, 0.75, 17.04], [-5.62, 4.89, 7.07], [-5.64, 4.88, 9.14], [-2.82, 3.26, 10.07], [-4.23, 4.07, 11.03], [-4.24, 4.07, 13.02], [-4.25, 4.08, 15.02], [-4.24, 2.44, 15.93], [-2.9, 3.26, 17.04], [-4.22, -2.43, 7.07], [-4.23, -2.44, 9.14], [-4.23, 5.69, 10.07], [-5.64, 6.51, 11.03], [-5.64, 6.51, 13.04], [-5.64, 6.51, 15.07], [-5.64, 4.85, 16.01], [-4.25, 5.67, 17.05], [-1.4, 2.45, 7.07], [-1.41, 2.44, 9.14], [-8.45, 3.26, 10.07], [-7.04, -5.69, 11.03], [-7.05, -5.67, 13.03], [-7.07, -5.65, 15.03], [-2.82, 9.76, 15.93], [-8.45, 3.26, 16.93], [-2.81, 4.89, 7.07], [-2.82, 4.88, 9.14], [-7.05, -4.06, 10.07], [-1.41, 4.07, 11.03], [-1.43, 4.05, 13.03], [-1.44, 4.03, 15.04], [-1.42, 2.44, 16.05], [-7.01, -4.0, 17.04], [-4.22, 7.33, 7.07], [-4.23, 7.32, 9.14], [-8.45, -1.62, 10.07], [-2.82, 6.51, 11.03], [-2.83, 6.51, 13.02], [-2.84, 6.51, 15.02], [-2.84, 4.87, 15.96], [-8.47, -1.62, 16.93], [-2.81, 0.01, 7.07], [-2.82, 0.0, 9.14], [-2.82, 8.13, 10.07], [-1.41, -0.81, 11.03], [-1.41, -0.82, 13.02], [-1.42, -0.83, 15.02], [-4.21, 7.33, 16.01], [-2.78, 8.19, 16.97], [-2.81, 7.31, 31.38], [-6.67, -3.08, 29.87], [-2.12, 4.87, 29.9], [-7.38, -0.6, 29.9], [-2.82, 7.31, 28.15], [-7.75, -2.03, 27.67], [-3.53, 4.47, 27.04], [-8.81, -1.02, 25.39], [-4.23, 6.91, 25.4], [-8.1, -3.46, 25.4], [-3.52, 4.48, 23.66], [-2.83, 7.35, 23.19], [-7.77, -2.05, 22.38], [-3.94, 8.33, 20.86], [-8.49, 0.46, 20.95], [-3.2, 5.99, 20.84], [-7.42, -2.07, 18.8], [-3.41, 4.58, 18.79], [-1.4, 2.43, 31.38], [-8.08, 1.8, 29.87], [-0.72, -0.01, 29.9], [-5.97, -5.48, 29.9], [-1.41, 2.43, 28.15], [-9.16, 2.85, 27.67], [-2.12, -0.41, 27.04], [-7.4, -5.9, 25.39], [-2.82, 2.03, 25.4], [-9.51, 1.42, 25.4], [-2.14, -0.41, 23.67], [-1.41, 2.44, 23.2], [-9.17, 2.86, 22.38], [-2.39, 3.48, 20.81], [-7.07, -4.57, 20.81], [-1.84, 1.07, 20.8], [-9.37, 2.57, 18.79], [-2.27, -0.36, 18.79], [-6.33, 3.65, 31.38], [-3.15, 0.58, 29.87], [-5.65, 1.21, 29.9], [-3.86, 3.06, 29.9], [-6.34, 3.65, 28.15], [-4.23, 1.63, 27.67], [-7.05, 0.81, 27.04], [-5.29, 2.64, 25.39], [-7.75, 3.25, 25.4], [-4.58, 0.2, 25.4], [-7.05, 0.81, 23.7], [-6.31, 3.65, 23.19], [-4.21, 1.62, 22.39], [-7.31, 4.65, 20.83], [-4.91, 4.11, 20.86], [-6.65, 2.23, 20.96], [-4.37, 1.94, 18.79], [-7.05, 0.81, 18.86], [-4.92, -1.23, 31.38], [-4.56, 5.46, 29.87], [-4.24, -3.67, 29.9], [-2.45, -1.82, 29.9], [-4.93, -1.22, 28.15], [-5.64, 6.5, 27.67], [-5.64, -4.07, 27.04], [-3.88, -2.24, 25.39], [-6.34, -1.63, 25.4], [-5.99, 5.08, 25.4], [-5.64, -4.09, 23.67], [-4.96, -1.25, 23.19], [-5.64, 6.51, 22.42], [-6.02, -0.24, 20.95], [-3.6, -0.88, 20.83], [-5.26, -2.69, 20.87], [-5.64, 6.5, 18.74], [-5.61, -4.22, 18.79]], "largest_force_eV_per_A": 0.03}, "run_times": ["structure search with the learned potential PET-MAD and D3 (176 atoms): 549 s on 16 vCPUs (AMD EPYC).", "r²SCAN+rVV10 relaxation of a slab in our DFT code, 4 runs (72 to 176 atoms): 87 to 623 s each on 16 vCPUs (AMD EPYC).", "r²SCAN+rVV10 single point of a slab in our DFT code (176 atoms): 331 s on 60 vCPUs (AMD EPYC).", "r²SCAN+rVV10 single point of a slab in our DFT code, 3 runs (72 to 104 atoms): 96 to 202 s each on 16 vCPUs (AMD EPYC).", "r²SCAN+rVV10 relaxation of a slab in our DFT code, 4 runs (72 to 176 atoms): 386 to 4,390 s each on 16 vCPUs (AMD EPYC, Intel Xeon).", "r²SCAN+rVV10 single point of a slab in our DFT code, 2 runs (176 atoms): 1,037 to 2,630 s each on 60 vCPUs (AMD EPYC, Intel Xeon).", "r²SCAN+rVV10 single point of a slab in our DFT code (72 atoms): 432 s on 16 vCPUs (AMD EPYC)."]}